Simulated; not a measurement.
{"formula": "Mg3SnSe4", "space_group": "I-42m", "property": "refractive index and optical absorption", "method": {"name": "r²SCAN+rVV10 by independent particles, moved to HSE06's gap, without excitons, local fields, phonons or spin–orbit coupling", "program": "dft", "known_error": "In our tests on 54 crystals with direct gaps over 1.2 eV, it missed the refractive index measured below the gap by 3% on average, while Abbe numbers were about a quarter too high, and absorption near the edge was often only half the measured."}, "notes": ["The onsets share the error of HSE06's gap. In our tests on 150 semiconductors to which it gave 1 to 4 eV, HSE06 missed the measured gap by 0.3 eV on average, and was up to about 1 eV too narrow in ionic ones.", "Coordinates of k are in the reciprocal axes of the conventional cell.", "The remaining notes are on the crystal's structure and ground state.", "The gap in r²SCAN+rVV10 is typically 20 to 30% too narrow, by our tests."], "caution": "Some of these results are doubtful; see the notes after them.", "values": {"refractive_index_at_long_wavelengths": 2.42, "electronic_permittivity": 5.86, "refractive_index_at_589_nm": 2.82, "refractive_index_at_589_nm_by_polarisation": {"across c": 2.9, "along c": 2.65}, "birefringence_at_long_wavelengths": 0.076, "birefringence_at_589_nm": 0.247, "abbe_number": null, "onset_of_direct_absorption_at_1_per_μm_eV": 2.34, "onset_above_band_gap_eV": 0.75, "onset_of_direct_absorption_at_10_per_μm_eV": 2.45, "direct_absorption_at_589_nm_per_μm": 0, "efficiency_of_an_ideal_solar_cell_0.5_μm_thick_by_direct_absorption_percent": 9.6}, "structure": {"cell": {"a": 6.158, "c": 12.08}, "sites": [["Mg", "2a", 0, 0, 0], ["Mg", "4d", 0, 0.5, 0.25], ["Sn", "2b", 0, 0, 0.5], ["Se", "8i", 0.2265, 0.2265, 0.1355]], "relaxed_in": "r²SCAN+rVV10", "starting_structure": "a calculated one from the Alexandria database"}, "ground_state": {"method": "r²SCAN+rVV10", "program": "dft", "energy_above_hull_meV_per_atom": 151, "magnetic_order": "none"}, "notes_on_the_results": {"notes": ["Every transition is moved up by 0.38 eV, which makes the least direct gap 2.34 eV, as in HSE06. The band gap in HSE06 is 1.60 eV, and without phonons nothing is absorbed between the two.", "The transition across r²SCAN+rVV10's least direct gap, at a point near k = (0.61, 0, 0), is weak: its Kane energy 2|p|²/m is 0.33 eV, as a mean over polarisations (0.49 across c and 0.00 along c). The first transition at that point whose mean Kane energy is 1 eV or more lies 2.59 eV higher.", "Some polarisation reaches 1 per μm at 2.34 eV, and at 2.44 eV all of them do, a spread of 0.10 eV. By axis, it is first reached at 2.34 eV across c and 2.44 eV along c.", "Up to 9 eV, the mean ε₂, smoothed by 0.1 eV, has peaks of 6.2 at 2.6 eV, 12 at 5.1 eV and 7.0 at 7.3 eV.", "The mean index rises by 0.3999 from 656 to 486 nm, for an Abbe number of 4.6, which doesn't count, since the crystal absorbs at or near those wavelengths.", "Sunlight (AM1.5G) offers 25.6 mA/cm² above the band gap of 1.60 eV, of which a film 500 nm thick on a mirror, with no reflection at its front, absorbs 8.2 by direct transitions. With only the radiative loss of a perfect absorber with that gap, a film's efficiency would be 9.6%. With so indirect a gap a real film also absorbs with a phonon's help, as silicon does, and could be far more efficient.", "Spin–orbit coupling, which is left out, narrows the least direct gap by 0.06 eV, and may move the onsets by as much."]}, "run_times": {"this_property": ["HSE06 single point with band energies (8 atoms, 75 k-points, bands at 5 k-points): 29 s on 16 vCPUs (AMD EPYC).", "r²SCAN+rVV10 single point with independent-particle optics (8 atoms, 75 k-points, 95 bands, k·p interpolation between the k-points): 36 s on 4 vCPUs (AMD EPYC).", "r²SCAN+rVV10 single point with independent-particle optics (8 atoms, 75 k-points, 1 k-point for the optics, 16 empty bands): 23 s on 4 vCPUs (AMD EPYC).", "Together these used 12 vCPU-minutes."]}}